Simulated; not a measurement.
{"material": "amorphous Ta₇₃Ti₁₇Si₁₀ oxide", "nominal_atomic_percent": {"O": 70.28, "Si": 2.97, "Ta": 21.69, "Ti": 5.05}, "how_its_cells_were_made": "The learned potential PET-MAD-S 1.6 cooled 6 melts of about 101 atoms (starting temperature 4000 to 4500 K) at 88 to 99 K/ps, with its pressure corrected to DFT's, to 45% of their starting temperature, and then to 300 K in a few ps. VASP, in r²SCAN+rVV10 without spin, then relaxed each glass's atoms and volume at 0 K. Springs kept the hot anions from pairing. So fast a quench leaves more disorder than a real glass has, and the composition may really crystallise or unmix.", "cells": 6, "density": {"method": "The volume that VASP's r²SCAN+rVV10 gave after the learned potential's quench.", "known_error": "It was 4% from the measured density (root mean square) in 45 oxide glasses and dense films.", "g_per_cm3": 6.64}, "thermal_conductivity": {"method": "Calculated by the harmonic theory of Allen and Feldman, in r²SCAN+rVV10 without spin, by our plane-wave PAW DFT code. That relaxed each cell's atoms again at its volume, to 0.003 eV/Å, and found its force constants by perturbation theory, at 500 eV and Γ. They were interpolated to 4×4×4 wavevectors, with the long-ranged forces of the Born charges. A mode's diffusivity sums its couplings to the others by the heat flux, and we gave that sum's delta function a Gaussian's standard deviation of 1.1 to 1.2 meV, which is four spacings of the lower half of the modes. The modes have Bose–Einstein statistics, and the structure is frozen at every temperature. Anharmonicity, the long free paths of sound waves, any electrons' heat and a film's interfaces are left out.", "known_error": "It usually reads low, and it failed its check on films. For about 55 bulk oxide glasses at room temperature, it gave a median 0.8 of the measured value, and 0.65 to 1.1 for eight in ten. About a quarter of those were measured as diffusivities, which we multiplied by our own heat capacities. For 19 oxide and nitride films the median was 0.8 too, but that range was 0.5 to 1.6, and it predicted the changes between one laboratory's films no better than assuming none. In–Zn and In–Ga–Zn oxides read 0.45 to 0.75, and no oxide of Hf or Zr could be checked. Other temperatures are nearly unchecked, and the cold values can be much lower still, as Si₃N₄'s was at 100 K.", "numerical_tests": "In tests on three to fourteen oxide cells each, other k-points, a higher cutoff or HSE06 moved the value at 300 K by under 2%. Twice the atoms moved Al₂O₃'s by 2%, and SiO₂'s by −1 ± 8%. VASP's force constants, with our own sum, agreed within 3% in two cells.", "cautions": ["Some of these results are doubtful; see the notes after them."], "at_300_k_w_per_m_k": 0.695, "its_standard_error_over_the_cells": 0.02, "by_cell_at_300_k_w_per_m_k": {"1": 0.753, "2": 0.674, "3": 0.65, "4": 0.672, "5": 0.755, "6": 0.667}, "thermal_diffusivity_at_300_k_mm2_per_s": 0.313, "by_temperature_w_per_m_k": {"100 K": 0.354, "150 K": 0.481, "200 K": 0.574, "250 K": 0.643, "300 K": 0.695, "400 K": 0.765, "500 K": 0.807, "600 K": 0.834}, "notes_on_the_results": {"cautions": ["In cell 3, some interpolated modes away from Γ are imaginary, and are left out."]}}, "minimum_thermal_conductivity": {"method": "Cahill and Pohl's formula, for comparison, with the speeds of sound from Voigt's averages of VASP's r²SCAN+rVV10 elastic constants. For those a learned potential proposed how the ions follow a strain.", "known_error": "For about 75 oxides and nitrides, the value at 300 K was a median 1.0 times the measured one, and 0.7 to 1.6 for eight in ten. Such cells' Young's moduli average about a fifth under the measured ones, so the speeds are probably a tenth low.", "longitudinal_and_transverse_speeds_km_per_s": [4.39, 2.42], "at_300_k_w_per_m_k": 0.83, "at_high_temperature_w_per_m_k": 0.91}, "thermodynamics": {"method": "Our harmonic sums over the same r²SCAN+rVV10 modes of our DFT code, at constant volume.", "known_error": "They weren't checked against measurements. They leave out anharmonicity, expansion, the glass transition and the configurational entropy.", "heat_capacity_j_per_g_k": {"100 K": 0.138, "150 K": 0.207, "200 K": 0.26, "250 K": 0.302, "300 K": 0.334, "400 K": 0.376, "500 K": 0.402, "600 K": 0.418}, "vibrational_entropy_at_300_k_j_per_k_and_mole_of_atoms": 19.2, "zero_point_energy_mev_per_atom": 75.4}, "vibrations": {"method": "Our sums over the same harmonic r²SCAN+rVV10 modes and Allen–Feldman diffusivities of our DFT code, with the cells pooled. A participation ratio is 1 where all atoms share a mode's energy equally.", "known_error": "They weren't checked against measurements. In four cells of various glasses, VASP's wavenumbers agreed within about 5 cm⁻¹ (root mean square). So small a cell describes the lowest band poorly, and overstates a localised mode's participation ratio.", "columns": ["per cent of the modes", "their mean diffusivity in mm²/s", "per cent of the conductivity at 300 K", "their mean participation ratio at Γ", "per cent of the infrared intensity at Γ, by the Born charges of every cell"], "by_wavenumber_per_cm": {"0 to 100": [9.9, 0.528, 22.8, 0.23, 0.6], "100 to 200": [16.4, 0.342, 23.8, 0.35, 3.8], "200 to 300": [15.7, 0.305, 18.9, 0.4, 12.0], "300 to 400": [14.2, 0.277, 13.9, 0.36, 12.9], "400 to 500": [11.7, 0.205, 7.4, 0.28, 11.6], "500 to 600": [8.6, 0.181, 4.0, 0.21, 15.2], "600 to 700": [8.7, 0.227, 4.1, 0.22, 22.0], "700 to 800": [4.2, 0.271, 1.9, 0.19, 9.0], "800 to 900": [4.2, 0.348, 1.9, 0.23, 6.1], "900 to 1000": [4.4, 0.249, 1.1, 0.16, 4.2], "1000 to 1100": [1.9, 0.141, 0.2, 0.08, 2.7]}}, "dielectric_response": {"method": "Perturbation theory in r²SCAN+rVV10 by our DFT code, on a shifted 2×2×2 mesh, with the ions' part from the harmonic modes at Γ. One soft mode can dominate that part in a cell, so these are medians over every cell.", "known_error": "These weren't themselves checked against measurements. In 356 oxide cells both constants were a median 2% above those of a method in VASP, whose static constant erred by about 25% against measured oxides. That one was 1.6 to 1.8 times too high for five of nine films with much La or Zr, and only 0.4 to 0.6 of the four highest measured constants, those of Nb₂O₅, SrTa₂O₆, LaLuO₃ and a bismuth borate.", "electronic_dielectric_constant": 4.25, "static_dielectric_constant": 20.3, "mean_born_charges_e": {"O": -2.46, "Si": 4.1, "Ta": 6.26, "Ti": 4.89}}, "run_times": ["r²SCAN+rVV10 relaxation, perturbation theory with a field and Allen–Feldman sums in our DFT code, 6 runs (101 atoms): 597 to 744 s each on 16 vCPUs (AMD EPYC)."]}